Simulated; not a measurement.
{"formula": "Fr2NaCoF6", "space_group": "C2/m", "property": "Bader charges", "method": {"name": "r²SCAN+U (U = 2.3 eV on Co), with Bader's analysis of the density", "program": "our DFT code", "known_error": "In our tests on over 100 crystals, our DFT code's and VASP's mean charges of an element differed by 0.01 e in the median, and by about 0.3 e at most, in perchlorates, where our DFT code's match a calculation with all the electrons."}, "notes": ["A Bader charge is not an oxidation state: in a salt it's usually smaller, and in an alloy it also counts how the atoms share the space.", "Our own script averages the atoms' charges, and gives any maximum of the density on a bond between two like atoms of a non-metal or metalloid to those atoms.", "The values leave out spin–orbit coupling.", "The remaining notes are on the crystal's structure and ground state.", "Nearly all the compounds of Fr from which the hull is built are copies of like elements' compounds, so a missing competing phase is likelier than usual.", "In our tests on five chlorides and bromides, the gap in r²SCAN with a U was up to 1.5 eV too narrow. We have tested no fluoride, whose gap may be several eV too narrow.", "r²SCAN+U can choose the wrong magnetic order, or give one to a crystal that really has none.", "With a U, an order of the d orbitals can distort a crystal far more than it really does."], "caution": "The crystal's structure or ground state is in some doubt; see the notes after the results.", "values": {"mean_charges_e": {"Fr": 0.94, "Na": 0.9, "Co": 1.97, "F": -0.79}, "mean_basin_volumes_Å3": {"Fr": 36.0, "Na": 8.2, "Co": 7.2, "F": 14.9}}, "structure": {"cell": {"a": 11.005, "b": 6.348, "c": 10.786, "beta": 109.92}, "sites": [["Fr", "4i", 0.1302, 0, 0.383], ["Fr", "4i", 0.2811, 0, 0.8478], ["Na", "4i", 0.405, 0, 0.2102], ["Co", "2a", 0, 0, 0], ["Co", "2d", 0, 0.5, 0.5], ["F", "4i", 0.1845, 0, 0.1082], ["F", "4i", 0.3981, 0, 0.6168], ["F", "8j", 0.0361, 0.2199, 0.8944], ["F", "8j", 0.1052, 0.2888, 0.6133]], "relaxed_in": "r²SCAN+U (U = 2.3 eV on Co)", "starting_structure": "a guess, made by putting other elements into another crystal's structure, with its cell estimated from like compounds, by learned potentials and a fit to DFT's volumes"}, "ground_state": {"method": "r²SCAN+U", "program": "our DFT code", "energy_above_hull_meV_per_atom": 0, "magnetic_order": "antiferromagnetic", "kind_of_order_is_decided_in_this_method": false}, "notes_on_the_results": {"notes": ["The remaining notes are on the crystal's structure and ground state.", "The crystal's structure is within 0.1 Å of space group R-3m.", "The crystal's relaxation began in space group R-3m with 20 atoms in the primitive cell, and didn't keep that symmetry.", "The magnetic order is undecided, since the lowest states are too close to rank with confidence.", "The gap depends on the order: in r²SCAN+U and on the same k-points, another state, with a net moment of 4.0 μB per formula unit, has a gap that is 0.07 eV narrower."]}, "run_times": {"this_property": ["Our DFT code, r²SCAN+U single point with Bader charges (40 atoms, 54 k-points, spin-polarised): 39 s on 16 vCPUs (AMD EPYC)."]}}